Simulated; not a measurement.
{"formula": "Ba3CrN3", "space_group": "P6_3/m", "property": "Seebeck coefficient against doping and temperature", "of": {"carriers": "holes"}, "method": {"name": "Boltzmann equation at a constant relaxation time, on HSE06's bands with spin–orbit coupling, as our own script fitted them to its levels and r²SCAN's", "program": "The DFT code and BoltzTraP2 26.3.1", "known_error": "In our tests on five undoped semimetals at 300 K, it had the wrong sign in two, and missed the measured coefficients by 8 to 79 μV/K, while it gave another, Fe₂VAl, a false gap of about 1 eV. In later tests with the DFT code on ScAs and WSi₂, whose bands overlap by over 1 eV, it had the right signs, and missed their small coefficients by up to 7 μV/K. Our only test on a doped crystal whose bands overlap by over 0.1 eV in r²SCAN was Cu₃SbSe₄, which is really a semiconductor, and there it missed measured coefficients by up to 370 μV/K."}, "notes": ["BoltzTraP2 interpolated the bands from 439 k-points that symmetry leaves distinct, and misses further points near the edges by about 6 meV.", "Each mass is that of one parabolic band with as many holes and the same conductivity or Seebeck coefficient. Those are of the holes alone, and count the undoped crystal's own among them. The Seebeck mass is null where no such band was found.", "While one sign of carrier conducts, the coefficient depends on how the relaxation time changes with energy, and not on its length. The second set of values has scattering in proportion to the density of states, which in doped crystals missed measurements by more, nearly always falling short, and sometimes had the wrong sign. Among undoped semimetals it had the measured sign in CoSi, NbP, NbAs, TaAs and ScAs, but on r²SCAN's bands not in Fe₂VAl.", "Doping only moves the Fermi level in the static crystal's bands, which is crude at 10²¹ per cm³. Phonon drag and polarons are left out, and whether the crystal can be so doped or so heated isn't calculated."], "caution": "Some of these results are doubtful; see the notes after them.", "structure": {"cell": {"a": 8.345, "c": 5.44}, "sites": [["Ba", "6h", 0.3616, 0.0794, 0.25], ["Cr", "2c", "1/3", "2/3", 0.25], ["N", "6h", 0.1354, 0.6801, 0.25]], "relaxed_in": "r²SCAN", "starting_structure": "a calculated one from the Materials Project"}, "values": {"net_doping_per_cm3": [1e+18, 1e+19, 1e+20, 1e+21], "seebeck_coefficient_microvolt_per_K": {"300 K": [-13, -13, -8, -10], "600 K": [-16, -15, -14, -18], "900 K": [-21, -21, -21, -26]}, "seebeck_coefficient_with_scattering_by_density_of_states_microvolt_per_K": {"300 K": [-16, -16, -13, -19], "600 K": [-27, -27, -25, -33], "900 K": [-38, -38, -38, -47]}, "seebeck_coefficient_by_axis_microvolt_per_K": {"a": {"300 K": [-17, -17, -20, -13], "600 K": [-39, -39, -41, -35], "900 K": [-60, -60, -61, -43]}, "c": {"300 K": [-12, -12, -8, -10], "600 K": [-15, -14, -13, -18], "900 K": [-20, -20, -19, -25]}}, "conductivity_over_relaxation_time_1e18_per_ohm_m_s": {"300 K": [34, 34, 33, 32], "600 K": [35, 35, 34, 30], "900 K": [36, 36, 35, 29]}, "conductivity_over_relaxation_time_by_axis_1e18_per_ohm_m_s": {"a": {"300 K": [2.0, 2.0, 1.9, 0.92], "600 K": [2.0, 2.0, 1.9, 1.0], "900 K": [2.1, 2.1, 2.0, 1.2]}, "c": {"300 K": [99, 98, 94, 94], "600 K": [100, 100, 99, 88], "900 K": [100, 100, 100, 86]}}, "undoped_seebeck_coefficient_microvolt_per_K": {"300 K": -13, "600 K": -16, "900 K": -21}, "undoped_seebeck_coefficient_with_scattering_by_density_of_states_microvolt_per_K": {"300 K": -16, "600 K": -27, "900 K": -38}, "undoped_seebeck_coefficient_by_axis_microvolt_per_K": {"a": {"300 K": -17, "600 K": -39, "900 K": -60}, "c": {"300 K": -12, "600 K": -15, "900 K": -20}}, "undoped_conductivity_over_relaxation_time_1e18_per_ohm_m_s": {"300 K": 34, "600 K": 35, "900 K": 36}, "undoped_conductivity_over_relaxation_time_by_axis_1e18_per_ohm_m_s": {"a": {"300 K": 2.0, "600 K": 2.0, "900 K": 2.1}, "c": {"300 K": 99, "600 K": 100, "900 K": 100}}, "undoped_carriers_of_each_sign_per_cm3": {"300 K": 1.1e+20, "600 K": 1.7e+20, "900 K": 2.4e+20}, "fermi_level_below_the_valence_band_top_eV": {"300 K": [0.23, 0.23, 0.25, 0.45], "600 K": [0.22, 0.23, 0.25, 0.45], "900 K": [0.22, 0.22, 0.24, 0.44]}, "conductivity_mass_in_electron_masses": {"300 K": [0.21, 0.21, 0.23, 0.88], "600 K": [0.29, 0.29, 0.32, 0.96], "900 K": [0.41, 0.42, 0.45, 1.1]}, "seebeck_mass_in_electron_masses": {"300 K": [0.65, 0.66, 0.71, null], "600 K": [0.51, 0.51, 0.51, null], "900 K": [0.46, 0.45, 0.44, null]}, "highest_power_factor_over_relaxation_time_1e10_W_per_m_K2_s": {"300 K": 0.017}, "doping_at_that_power_factor_per_cm3": {"300 K": 7e+20}, "seebeck_coefficient_at_that_power_factor_microvolt_per_K": {"300 K": 2}, "overlap_of_these_bands_eV": 0.27}, "ground_state": {"method": "r²SCAN", "program": "dft", "energy_above_hull_meV_per_atom": 0, "magnetic_order": "none"}, "notes_on_the_results": {"notes": ["The bands are r²SCAN's, corrected by a fit to HSE06's own levels at 34 k-points. Near the edges the fit misses a point that is left out of it by about 8 meV, on average.", "The bands have an overlap of 0.27 eV, against an overlap of 0.31 eV in r²SCAN with spin–orbit coupling. A narrow gap or an overlap can change much with the method, and these results with it. HSE06 was made self-consistent on a thin k-mesh, which can widen a narrow gap by about 0.05 eV.", "Within 0.3 eV of their top, the valence bands have maxima at A (one valley). Valleys with a barrier of under 15 meV between them count as one.", "If the real crystal has a gap, even HSE06 may leave it too narrow or closed, since the structure was relaxed without one, which can move the bonds that set it.", "The undoped crystal's own electrons and holes change the coefficient by 10 μV/K or more up to 10²⁰ per cm³ at 300 K, up to 10²⁰ at 600 K and up to 10²¹ at 900 K, and the second set's often at heavier doping and lower temperature too. Those values, of which some even have their sign reversed, hang on the overlap, and on giving electrons and holes the same relaxation time.", "The undoped values hang on the overlap, and the coefficient above all on the assumption that electrons and holes have the same relaxation time.", "The values without an axis are for grains of all orientations side by side. It can conduct under 5% as well in the plane of a and b as it does at best, so the coefficient there is of little use, and a few carriers of the other sign can set it.", "The highest power factor is sought among the dopings of 10¹⁷ to 10²¹ per cm³ that give the coefficient the carriers' own sign, and leave the Fermi level within 0.5 eV of the overlap. At 600 and 900 K there is no such doping. At 300 K its coefficient is under 100 μV/K in size, so the carriers' own conduction of heat would leave a poor thermoelectric.", "The remaining notes are on the crystal's structure and ground state.", "The ground state's bands, in r²SCAN, touch or overlap only slightly, and that functional can close a real gap."]}, "run_times": {"this_property": ["r²SCAN+SOC single point with band energies, 9 runs (14 atoms, 200 k-points): from 18 s (bands at 4 k-points) to 58 s (bands at 83 k-points) on 16 vCPUs (AMD EPYC), summing to 5.4 min.", "Gaussian-process model of a hybrid's correction to the bands, 3 runs: 1 to 3 s each on 4 vCPUs (Intel Xeon), summing to 6 s.", "HSE06+SOC single point with band energies, 2 runs (14 atoms, 12 k-points, light settings): 3.7 min (bands at 12 k-points) and 4.1 min (bands at 18 k-points) on 16 vCPUs (AMD EPYC).", "BoltzTraP2, band interpolation and Boltzmann transport (14 atoms, 8 bands, 439 irreducible k-points): 10 s on 4 vCPUs (Intel Xeon).", "BoltzTraP2, band interpolation and search for valleys (14 atoms, 8 bands, 439 irreducible k-points): 8 s on 4 vCPUs (Intel Xeon).", "Together these used 3.5 vCPU-hours."]}}